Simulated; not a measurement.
{"material": "amorphous Si₀.₆P₀.₄O₂.₂ on monolayer WS₂", "family": "amorphous insulators on monolayer channels", "design": {"channel": "WS2", "host": "Si", "guest": "P", "share": 0.4, "nitrogen": 0}, "what": "one periodic stack of amorphous Si₀.₆P₀.₄O₂.₂ and monolayer WS₂, with two interfaces", "formula": "W12H8O92P16S24Si24", "method": "A stack is periodic, with one perfect trigonal prismatic sheet of 12 formula units between the two faces of a film of the insulator. The film was melted and quenched alone by the learned potential PET-MAD, with every mass set to 25 u, and four hydrogens on each face, which extra anions balance (two H₂O in an oxide). Restraints kept it within 21 Å, the anions apart, and each hydrogen on an anion near its face. That potential, with D3's dispersion, laid the sheet on the film and set the stack's height. Then r²SCAN+rVV10 relaxed its atoms for up to about eight steps at Γ, and r²SCAN at one other k-point lined up the sheet and the film's middle by the potentials at their atoms. The insulator's edges are medians over 6 cells of the glass alone, which PET-MAD quenched and r²SCAN relaxed. They are from PBE0 with 1/ε∞ of exact exchange, in one snapshot of PET-MAD's zero-point and 300 K vibrations. The sheet is cut from the 2H crystal, as r²SCAN+rVV10 relaxes that. Its edges are the free sheet's in HSE06, each moved as spin–orbit coupling moves r²SCAN's. The code is our DFT code, but for the crystal, the spin–orbit shifts and the glass's ε∞, which are VASP's.", "check_against_measurements": {"summary": "This method failed its check, against 20 barriers for holes by photoemission on MoS₂ and WS₂ of one or more layers. A change of insulator was 1.31 eV off (root mean square), where 0.5 was allowed and predicting no change gives 1.28. The values were 1.0 eV off, and the worst, one each of TiO₂ and ZnO, 2.5 eV. Three changes of channel on silica were 0.95 eV off, against 0.57. Six conduction edges by internal photoemission were from 0.4 eV too low to 1.4 eV too high. These figures are from before hydrogen was tethered to the anions in the melt. The channel's gap, which the barrier for electrons subtracts, is unchecked, as are the density, the permittivity and the bonds.", "properties": {}}, "caveats": ["The barriers rest on the dipoles of the film's faces, which the potential and the assumed amount of hydrogen set, and the standard errors leave that out. The potential feels no long-range field, and nothing keeps a film unpolarised. So a stack's barriers are for the film's middle, between faces whose own can differ by 2 eV. An insulator that is grown on a sheet may meet it quite differently, and its screening of the sheet's gap isn't included.", "A stack has a gap if r²SCAN gives it over 0.3 eV at its one k-point. The others are averaged in, and the mean is unsound if they are the majority.", "By our own rule, a cell is partly crystallised if its cations' strongest Bragg peak is over half a perfect crystal's. Glassy ones have 0.15 to 0.4 of it, and some lie between.", "The hybrid's gaps of these glasses can miss those of real films by about 2 eV either way. Silica's is 9.9 eV against a measured 8.9 (Afanas'ev and Stesmans, 2000).", "The quick quench leaves defects in some films, such as molecules of water, or silicon with under four anions."], "against_photoemission": "This very pair wasn't compared. In the check's SiO₂ on monolayer WS₂, the barrier for holes is 0.97 eV above one group's measured value. In the check's SiO₂ on multilayer WS₂, the insulator's conduction edge over the channel's valence edge is 0.59 eV above one group's measured value, and the barrier for holes is 0.85 eV above one group's measured value. This design may miss by another amount.", "this_stack": {"electron_barrier_ev": 1.171, "hole_barrier_ev": 6.503, "r2scan_gap_at_one_k_point_ev": 2.491}, "mean_of_all_stacks": {"electron_barrier_ev": 2.671, "hole_barrier_ev": 4.995, "percent_with_a_gap": 56.25}, "partly_crystallised": false, "strongest_bragg_peak_of_the_cations": 0.283, "closest_pair_across_without_hydrogen": {"atoms": "S–O", "angstrom": 3.03}, "hydrogens_on_no_anion": 0, "oxygens_with_two_or_more_hydrogens": 1, "silicons_with_under_four_anions": 0, "quench_ps": 13.8, "structure_from_learned_potential": {"lattice_angstrom": [[10.97, 0.0, 0.0], [-5.485, 9.5, 0.0], [0.0, 0.0, 28.095]], "sites_fractional": [["W", 0.1498, 0.657, 0.0611], ["S", 0.8137, 0.323, 0.0066], ["S", 0.817, 0.324, 0.1175], ["W", 0.3162, 0.9903, 0.0612], ["S", 0.9816, 0.6555, 0.0061], ["S", 0.984, 0.6576, 0.1169], ["W", 0.1498, 0.1574, 0.0605], ["S", 0.8164, 0.8232, 0.0057], ["S", 0.8173, 0.8252, 0.1167], ["W", 0.3163, 0.4902, 0.0612], ["S", 0.9824, 0.1578, 0.0051], ["S", 0.9827, 0.1578, 0.1154], ["W", 0.4824, 0.8238, 0.0615], ["S", 0.1499, 0.4907, 0.0056], ["S", 0.1489, 0.4901, 0.1166], ["W", 0.4825, 0.3242, 0.0613], ["S", 0.149, 0.9892, 0.0054], ["S", 0.1492, 0.9909, 0.1164], ["W", 0.6499, 0.6571, 0.0616], ["S", 0.3165, 0.3243, 0.0051], ["S", 0.3149, 0.3231, 0.1165], ["W", 0.8159, 0.9905, 0.0608], ["S", 0.4837, 0.6576, 0.0059], ["S", 0.4829, 0.6571, 0.1169], ["W", 0.6486, 0.1569, 0.0621], ["S", 0.316, 0.8235, 0.0055], ["S", 0.3153, 0.8236, 0.117], ["W", 0.8156, 0.49, 0.062], ["S", 0.4833, 0.1576, 0.0059], ["S", 0.4815, 0.1576, 0.1172], ["W", 0.983, 0.8233, 0.0614], ["S", 0.6504, 0.4909, 0.006], ["S", 0.6495, 0.4911, 0.1174], ["W", 0.9822, 0.3241, 0.0608], ["S", 0.649, 0.9909, 0.0059], ["S", 0.6501, 0.9901, 0.117], ["O", 0.0721, 0.4903, 0.5149], ["O", 0.5518, 0.3956, 0.8783], ["O", 0.1228, 0.7154, 0.7688], ["O", 0.2477, 0.0271, 0.2503], ["Si", 0.4931, 0.379, 0.7087], ["O", 0.0327, 0.1497, 0.8254], ["O", 0.1359, 0.3572, 0.5769], ["O", 0.0872, 0.7631, 0.2533], ["P", 0.8152, 0.384, 0.3903], ["O", 0.9699, 0.9045, 0.2566], ["O", 0.4283, 0.6596, 0.6987], ["P", 0.8737, 0.3925, 0.8026], ["O", 0.8888, 0.6882, 0.7409], ["O", 0.4521, 0.2226, 0.7247], ["Si", 0.9603, 0.1348, 0.682], ["O", 0.2957, 0.2739, 0.8428], ["O", 0.3332, 0.9149, 0.5756], ["O", 0.989, 0.5039, 0.8345], ["O", 0.6944, 0.2526, 0.3683], ["O", 0.6904, 0.7462, 0.746], ["O", 0.8655, 0.6736, 0.2997], ["O", 0.5125, 0.5494, 0.5768], ["O", 0.021, 0.2021, 0.7335], ["O", 0.1058, 0.1377, 0.2051], ["Si", 0.1979, 0.5084, 0.5463], ["O", 0.1431, 0.3501, 0.8853], ["Si", 0.6824, 0.3217, 0.5562], ["Si", 0.5624, 0.1055, 0.3895], ["O", 0.337, 0.8468, 0.285], ["O", 0.4584, 0.1423, 0.4177], ["O", 0.3687, 0.4136, 0.7232], ["O", 0.8121, 0.5059, 0.3634], ["O", 0.8211, 0.4452, 0.5306], ["O", 0.8754, 0.2552, 0.8009], ["O", 0.0574, 0.4005, 0.2966], ["O", 0.3294, 0.5151, 0.5169], ["Si", 0.7326, 0.632, 0.7613], ["O", 0.8864, 0.1089, 0.3174], ["O", 0.5575, 0.7563, 0.5279], ["O", 0.8277, 0.5683, 0.6238], ["P", 0.1563, 0.2291, 0.8635], ["O", 0.5844, 0.4568, 0.4083], ["Si", 0.5741, 0.9098, 0.4643], ["O", 0.3685, 0.3025, 0.4589], ["Si", 0.2621, 0.7703, 0.6062], ["O", 0.7955, 0.0032, 0.7733], ["Si", 0.118, 0.0594, 0.2511], ["O", 0.3304, 0.0722, 0.5013], ["O", 0.1842, 0.792, 0.5017], ["P", 0.4774, 0.4542, 0.4392], ["O", 0.9015, 0.4562, 0.7527], ["O", 0.2331, 0.5386, 0.3687], ["O", 0.5278, 0.4082, 0.6524], ["O", 0.2921, 0.9907, 0.7608], ["O", 0.8873, 0.2676, 0.4856], ["O", 0.868, 0.9673, 0.6879], ["P", 0.1999, 0.3201, 0.6193], ["Si", 0.7, 0.4752, 0.8535], ["O", 0.9741, 0.4448, 0.6159], ["O", 0.2601, 0.448, 0.652], ["Si", 0.8517, 0.2767, 0.6152], ["O", 0.328, 0.7884, 0.6575], ["O", 0.4922, 0.0195, 0.3415], ["O", 0.7278, 0.6038, 0.8183], ["Si", 0.9213, 0.445, 0.4865], ["O", 0.4196, 0.773, 0.3588], ["O", 0.093, 0.6774, 0.9015], ["O", 0.2912, 0.861, 0.8401], ["P", 0.0169, 0.1238, 0.338], ["O", 0.9552, 0.388, 0.3847], ["P", 0.7787, 0.1542, 0.5178], ["O", 0.7899, 0.3881, 0.4434], ["Si", 0.2183, 0.8918, 0.2838], ["P", 0.1561, 0.7231, 0.4513], ["O", 0.8505, 0.6727, 0.2097], ["O", 0.1872, 0.0555, 0.4223], ["O", 0.3874, 0.813, 0.757], ["O", 0.2726, 0.6444, 0.5794], ["O", 0.8277, 0.5315, 0.8925], ["O", 0.9995, 0.9988, 0.3676], ["O", 0.8396, 0.0854, 0.2214], ["Si", 0.4428, 0.8428, 0.702], ["Si", 0.4844, 0.3997, 0.5982], ["O", 0.26, 0.671, 0.4431], ["Si", 0.7361, 0.9004, 0.7264], ["O", 0.3883, 0.5154, 0.4203], ["O", 0.5845, 0.8906, 0.2883], ["O", 0.8489, 0.1786, 0.5685], ["O", 0.4545, 0.9197, 0.4939], ["O", 0.55, 0.5398, 0.4887], ["O", 0.7243, 0.0056, 0.4993], ["Si", 0.0934, 0.4063, 0.3522], ["O", 0.0032, 0.5993, 0.4544], ["O", 0.0647, 0.6461, 0.3378], ["O", 0.0902, 0.7086, 0.6041], ["O", 0.6313, 0.4815, 0.7377], ["O", 0.2507, 0.0403, 0.6749], ["O", 0.5188, 0.766, 0.4358], ["P", 0.3565, 0.0606, 0.7108], ["O", 0.1107, 0.114, 0.904], ["O", 0.1816, 0.9344, 0.3345], ["P", 0.937, 0.6534, 0.3457], ["O", 0.0268, 0.6096, 0.6821], ["Si", 0.9354, 0.1513, 0.7832], ["P", 0.9382, 0.7491, 0.2501], ["O", 0.3116, 0.291, 0.5984], ["O", 0.4641, 0.0135, 0.6986], ["O", 0.131, 0.1496, 0.2988], ["O", 0.0894, 0.1838, 0.6429], ["Si", 0.3317, 0.933, 0.5187], ["O", 0.7289, 0.3615, 0.8206], ["O", 0.9468, 0.7634, 0.3821], ["O", 0.1846, 0.4882, 0.7344], ["P", 0.9663, 0.5832, 0.6305], ["Si", 0.0994, 0.925, 0.3841], ["O", 0.6513, 0.18, 0.5244], ["O", 0.9594, 0.4058, 0.916], ["O", 0.1774, 0.8321, 0.415], ["O", 0.0963, 0.2622, 0.3688], ["O", 0.7072, 0.2779, 0.6092], ["Si", 0.2761, 0.8449, 0.7839], ["Si", 0.9917, 0.6252, 0.7365], ["O", 0.5459, 0.3366, 0.5598], ["P", 0.4926, 0.603, 0.5268], ["Si", 0.368, 0.6537, 0.4029], ["P", 0.9752, 0.5348, 0.8926], ["O", 0.8684, 0.2017, 0.6612], ["Si", 0.3349, 0.1409, 0.4491], ["P", 0.4688, 0.8784, 0.3169], ["P", 0.3099, 0.513, 0.7085], ["O", 0.6131, 0.9073, 0.6986], ["O", 0.6249, 0.0331, 0.4233], ["H", 0.011, 0.1281, 0.2044], ["H", 0.9828, 0.3085, 0.2865], ["H", 0.8237, 0.0662, 0.2555], ["H", 0.7545, 0.0142, 0.2065], ["H", 0.2208, 0.7897, 0.8615], ["H", 0.059, 0.355, 0.8987], ["H", 0.1418, 0.0471, 0.8978], ["H", 0.4561, 0.3534, 0.8636]]}, "structure_after_r2scan": {"lattice_angstrom": [[10.97, 0.0, 0.0], [-5.485, 9.5, 0.0], [0.0, 0.0, 28.095]], "sites_fractional": [["W", 0.148, 0.6685, 0.0619], ["S", 0.8121, 0.3347, 0.0067], ["S", 0.8143, 0.3351, 0.1182], ["W", 0.3142, 0.0014, 0.062], ["S", 0.98, 0.6671, 0.0065], ["S", 0.9819, 0.6688, 0.1177], ["W", 0.1474, 0.1686, 0.0617], ["S", 0.8138, 0.8345, 0.006], ["S", 0.8148, 0.8358, 0.1178], ["W", 0.3146, 0.5017, 0.0621], ["S", 0.9805, 0.1692, 0.0058], ["S", 0.98, 0.1689, 0.1168], ["W", 0.4807, 0.835, 0.0622], ["S", 0.1488, 0.5022, 0.0063], ["S", 0.1475, 0.5016, 0.1178], ["W", 0.4808, 0.3351, 0.062], ["S", 0.1479, 0.0016, 0.0061], ["S", 0.1471, 0.0014, 0.1175], ["W", 0.6477, 0.6685, 0.0622], ["S", 0.3145, 0.3353, 0.0059], ["S", 0.3139, 0.3348, 0.1176], ["W", 0.8139, 0.0016, 0.0616], ["S", 0.4812, 0.6686, 0.0063], ["S", 0.4809, 0.6682, 0.118], ["W", 0.6472, 0.1683, 0.0624], ["S", 0.3146, 0.8351, 0.0061], ["S", 0.314, 0.8349, 0.118], ["W", 0.8136, 0.5015, 0.0625], ["S", 0.481, 0.1683, 0.0062], ["S", 0.4802, 0.1682, 0.118], ["W", 0.9805, 0.8346, 0.0619], ["S", 0.6478, 0.502, 0.0064], ["S", 0.6468, 0.5014, 0.1182], ["W", 0.9804, 0.3358, 0.0617], ["S", 0.6468, 0.0018, 0.0062], ["S", 0.6481, 0.0016, 0.118], ["O", 0.0665, 0.4763, 0.5138], ["O", 0.5662, 0.4047, 0.8791], ["O", 0.1144, 0.7153, 0.7658], ["O", 0.2439, 0.033, 0.2527], ["Si", 0.4896, 0.3725, 0.7091], ["O", 0.0484, 0.1486, 0.8204], ["O", 0.1335, 0.3455, 0.5761], ["O", 0.0821, 0.7676, 0.2531], ["P", 0.8127, 0.3842, 0.3881], ["O", 0.9653, 0.9101, 0.251], ["O", 0.4242, 0.6442, 0.699], ["P", 0.8814, 0.3904, 0.8032], ["O", 0.8764, 0.6716, 0.733], ["O", 0.4551, 0.2154, 0.7211], ["Si", 0.9564, 0.1234, 0.6801], ["O", 0.3079, 0.2652, 0.8426], ["O", 0.3375, 0.9057, 0.5745], ["O", 0.9991, 0.5048, 0.8329], ["O", 0.6915, 0.2522, 0.3664], ["O", 0.692, 0.7426, 0.7497], ["O", 0.8695, 0.694, 0.3025], ["O", 0.5121, 0.546, 0.5763], ["O", 0.0205, 0.1985, 0.7301], ["O", 0.1296, 0.1665, 0.2081], ["Si", 0.1936, 0.496, 0.5449], ["O", 0.1575, 0.3584, 0.8751], ["Si", 0.68, 0.3161, 0.5553], ["Si", 0.5623, 0.1043, 0.3877], ["O", 0.3309, 0.8467, 0.2846], ["O", 0.4591, 0.1392, 0.4175], ["O", 0.355, 0.3934, 0.7209], ["O", 0.8095, 0.5048, 0.3605], ["O", 0.8177, 0.4386, 0.529], ["O", 0.8859, 0.2546, 0.8003], ["O", 0.0614, 0.3924, 0.2963], ["O", 0.326, 0.5023, 0.5161], ["Si", 0.7328, 0.6252, 0.762], ["O", 0.8649, 0.0917, 0.3285], ["O", 0.5487, 0.7484, 0.5267], ["O", 0.8296, 0.562, 0.6214], ["P", 0.1675, 0.2289, 0.8602], ["O", 0.5858, 0.4535, 0.4079], ["Si", 0.5733, 0.9074, 0.4609], ["O", 0.3694, 0.2986, 0.4584], ["Si", 0.2637, 0.7606, 0.6048], ["O", 0.801, 0.0029, 0.7728], ["Si", 0.1142, 0.0657, 0.2511], ["O", 0.3338, 0.0698, 0.5022], ["O", 0.1838, 0.7868, 0.5016], ["P", 0.4778, 0.4502, 0.4385], ["O", 0.8996, 0.4498, 0.7525], ["O", 0.2282, 0.5303, 0.3694], ["O", 0.5355, 0.4146, 0.6536], ["O", 0.293, 0.9862, 0.7584], ["O", 0.8798, 0.2601, 0.4817], ["O", 0.8648, 0.9565, 0.6877], ["P", 0.1951, 0.3113, 0.6198], ["Si", 0.7151, 0.4763, 0.8552], ["O", 0.9731, 0.4361, 0.6132], ["O", 0.2399, 0.4352, 0.6536], ["Si", 0.8504, 0.268, 0.6125], ["O", 0.3311, 0.7774, 0.6558], ["O", 0.4892, 0.0169, 0.3404], ["O", 0.7515, 0.6044, 0.8179], ["Si", 0.9177, 0.4387, 0.4847], ["O", 0.4052, 0.7695, 0.3594], ["O", 0.1089, 0.6759, 0.9002], ["O", 0.2883, 0.8549, 0.8379], ["P", 0.0029, 0.1122, 0.3429], ["O", 0.9518, 0.3865, 0.383], ["P", 0.7738, 0.1486, 0.515], ["O", 0.7879, 0.389, 0.4413], ["Si", 0.2137, 0.8945, 0.2836], ["P", 0.1583, 0.7173, 0.4513], ["O", 0.8378, 0.6637, 0.213], ["O", 0.1866, 0.047, 0.4247], ["O", 0.3777, 0.8012, 0.7552], ["O", 0.2692, 0.632, 0.5779], ["O", 0.8431, 0.5316, 0.8934], ["O", 0.9942, 0.9901, 0.3724], ["O", 0.8644, 0.1302, 0.2351], ["Si", 0.4408, 0.8336, 0.7016], ["Si", 0.4872, 0.3997, 0.5996], ["O", 0.2602, 0.6618, 0.445], ["Si", 0.7367, 0.8939, 0.7278], ["O", 0.3894, 0.5117, 0.4196], ["O", 0.5751, 0.8781, 0.2895], ["O", 0.8475, 0.1731, 0.5649], ["O", 0.4522, 0.9151, 0.4905], ["O", 0.5494, 0.5347, 0.4883], ["O", 0.7202, 0.9991, 0.4974], ["Si", 0.0895, 0.3977, 0.3521], ["O", 0.0052, 0.5941, 0.4541], ["O", 0.0612, 0.6434, 0.3355], ["O", 0.092, 0.7012, 0.6033], ["O", 0.6157, 0.4731, 0.7429], ["O", 0.2524, 0.0323, 0.6722], ["O", 0.5199, 0.7631, 0.4331], ["P", 0.3573, 0.0533, 0.7086], ["O", 0.1044, 0.1143, 0.9004], ["O", 0.1778, 0.932, 0.3356], ["P", 0.9368, 0.6553, 0.3452], ["O", 0.0253, 0.5955, 0.6804], ["Si", 0.9436, 0.1503, 0.7816], ["P", 0.933, 0.7536, 0.2496], ["O", 0.3149, 0.2906, 0.6018], ["O", 0.4636, 0.004, 0.6968], ["O", 0.1092, 0.1371, 0.3015], ["O", 0.0855, 0.1699, 0.641], ["Si", 0.3327, 0.9277, 0.5179], ["O", 0.7375, 0.3568, 0.8229], ["O", 0.9489, 0.7565, 0.3858], ["O", 0.1838, 0.4817, 0.7385], ["P", 0.9669, 0.5747, 0.6287], ["Si", 0.0982, 0.9198, 0.3857], ["O", 0.6468, 0.1742, 0.5229], ["O", 0.9734, 0.4023, 0.9137], ["O", 0.1832, 0.8259, 0.4146], ["O", 0.0892, 0.2545, 0.3718], ["O", 0.7059, 0.2698, 0.6077], ["Si", 0.27, 0.838, 0.7823], ["Si", 0.9857, 0.6157, 0.734], ["O", 0.5447, 0.3325, 0.5612], ["P", 0.4889, 0.596, 0.5261], ["Si", 0.3647, 0.6482, 0.4022], ["P", 0.9898, 0.5336, 0.8927], ["O", 0.8656, 0.1895, 0.6576], ["Si", 0.3366, 0.1368, 0.4496], ["P", 0.46, 0.8726, 0.3166], ["P", 0.3023, 0.5005, 0.7097], ["O", 0.6103, 0.8949, 0.7002], ["O", 0.6268, 0.033, 0.4211], ["H", 0.0507, 0.1838, 0.2081], ["H", 0.9768, 0.315, 0.282], ["H", 0.8303, 0.0838, 0.2662], ["H", 0.7867, 0.0773, 0.2139], ["H", 0.2227, 0.7871, 0.8617], ["H", 0.0789, 0.3601, 0.8939], ["H", 0.1705, 0.0968, 0.9177], ["H", 0.4708, 0.356, 0.8647]]}, "definitions": "The barrier for holes is the channel's valence edge less the insulator's, and that for electrons is the insulator's conduction edge less the channel's. By our own rule, the glass's valence edge passes over one filled level for every 20 anions, which in oxides usually puts it 0.2 to 0.7 eV under the highest, and with nitrogen can put it further. Its conduction edge passes over up to as many empty levels that are spread over fewer than ten atoms.", "run_times": ["r²SCAN and HSE06 on the channel in our DFT code, 2 runs (3 to 12 atoms): 22 to 28 s each on 16 vCPUs (AMD EPYC, Intel Xeon).", "melt, quench and vibrations of the glass with PET-MAD, 6 runs (112 atoms): 1,747 to 2,928 s each on 4 vCPUs (AMD EPYC).", "r²SCAN relaxation of the glass in our DFT code, 6 runs (112 atoms): 203 to 771 s each on 16 vCPUs (AMD EPYC, Intel Xeon).", "levels of the glass in our DFT code, once with HSE06 and twice with dielectric-dependent PBE0, 6 runs (112 atoms): 220 to 717 s each on 16 vCPUs (AMD EPYC, Intel Xeon).", "melt and quench of the film with PET-MAD, 16 runs (140 atoms): 918 to 2,385 s each on 4 vCPUs (AMD EPYC, Intel Xeon).", "relaxation of the sheet on the film with PET-MAD and D3, 16 runs (176 atoms): 372 to 1,249 s each on 4 vCPUs (AMD EPYC, Intel Xeon).", "r²SCAN+rVV10 relaxation of the stack in our DFT code, 16 runs (176 atoms): 63 to 156 s each on 16 vCPUs (AMD EPYC)."]}